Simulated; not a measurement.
{"formula": "NiPt3", "space_group": "Pnma", "property": "Bader charges", "method": {"name": "r²SCAN, with Bader's analysis of the density", "program": "our DFT code", "known_error": "In our tests on over 100 crystals, our DFT code's and VASP's mean charges of an element differed by 0.01 e in the median, and by about 0.3 e at most, in perchlorates, where our DFT code's match a calculation with all the electrons."}, "notes": ["Sites are numbered by element in the order of the structure's list, and are given only where an element's atoms differ by 0.05 e or more.", "A Bader charge is not an oxidation state: in a salt it's usually smaller, and in an alloy it also counts how the atoms share the space.", "Our own script averages the atoms' charges, and gives any maximum of the density on a bond between two like atoms of a non-metal or metalloid to those atoms.", "Electrons between the atoms, as in an electride, count as an atom's unless the density has a maximum there.", "The values leave out spin–orbit coupling.", "The remaining notes are on the crystal's structure and ground state.", "r²SCAN can give a metal moments that are too large, or that the real one lacks, and can choose the wrong order."], "structure": {"cell": {"a": 4.74, "b": 8.988, "c": 5.428}, "sites": [["Ni", "4c", 0.0926, 0.25, 0.1147], ["Pt", "4c", 0.082, 0.25, 0.6097], ["Pt", "8d", 0.2461, 0.5029, 0.8714]], "relaxed_in": "r²SCAN", "starting_structure": "a calculated one from the Alexandria database"}, "values": {"mean_charges_e": {"Ni": 0.53, "Pt": -0.18}, "charges_of_unlike_sites_e": {"Pt1": -0.24, "Pt2": -0.15}, "mean_basin_volumes_Å3": {"Ni": 10.3, "Pt": 15.8}}, "ground_state": {"method": "r²SCAN", "program": "our DFT code", "energy_above_hull_meV_per_atom": 56, "magnetic_order": "ferromagnetic"}, "notes_on_the_results": {"notes": ["The remaining notes are on the crystal's structure and ground state.", "Another structure of this formula, one built by analogy with a form of CoPt₃, in space group R-3m, lies 53 meV per atom below the crystal."]}, "run_times": {"this_property": ["Our DFT code, r²SCAN single point with Bader charges (16 atoms, 392 k-points, spin-polarised): 2.7 min on 16 vCPUs (Intel Xeon)."]}}